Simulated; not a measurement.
{"formula": "In2Te2S", "space_group": "Imm2", "property": "surface energy and band edges", "of": {"face": "(0 1 0)", "termination": "InTe, with S at 1.89 Å beneath it as cut"}, "method": {"name": "r²SCAN+rVV10 on a slab, with HSE06 for the band edges that are marked so", "program": "dft", "known_error": "In our tests on ten faces, ionisation energies were on average 0.4 eV off in HSE06 and 0.8 in r²SCAN, and up to 1.1 and 1.7 too low (MgO), and seven faces' affinities 0.3 and 0.4 eV off on average, and up to 0.9 and 1.2; the surface energy is untested."}, "notes": ["The cut breaks 7.8 In–Te (2.81 Å) bonds per nm², for the two new faces together.", "The slab is bare and stoichiometric. A learned potential (PET-OMat) chose its cut and starting positions, from which r²SCAN+rVV10 relaxed it, with its middle held. A reconstruction may have been missed.", "The remaining notes are on the crystal's structure and ground state.", "The gap in r²SCAN+rVV10 is typically 20 to 30% too narrow, by our tests.", "With spin–orbit coupling a gap in r²SCAN+rVV10 is usually too narrow, so it needn't be nearer the real one than the gap without."], "structure": {"cell": {"a": 4.362, "b": 12.73, "c": 5.889}, "sites": [["In", "4d", 0, 0.1507, 0], ["Te", "4d", 0, 0.3532, 0.1906], ["S", "2a", 0, 0, 0.2505]], "relaxed_in": "r²SCAN+rVV10", "starting_structure": "a calculated one, made by putting other elements into a structure from the Materials Project or the Crystallography Open Database and relaxing it with the learned potential PET-OMat", "slab": {"atoms": 20, "thickness_A": 25.5, "surface_cell": {"a": 4.36, "b": 5.89, "gamma": 90.0}}}, "values": {"surface_energy_J_per_m2": 0.54, "ionisation_energy_eV": 6.04, "electron_affinity_eV": 4.58, "ionisation_energy_hse06_eV": 6.29, "electron_affinity_hse06_eV": 4.47, "gap_at_face_eV": 1.46, "tensile_surface_stress_averaged_over_directions_N_per_m": 0.4, "outer_atoms_move_out_from_slab_middle_A": {"Te": 0.83, "In": -0.33}}, "ground_state": {"method": "r²SCAN+rVV10", "program": "dft", "energy_above_hull_meV_per_atom": 45, "magnetic_order": "none"}, "notes_on_the_results": {"notes": ["The values leave out spin–orbit coupling, which takes the crystal's gap from 1.46 to 1.28 eV, and can move both band edges."]}, "run_times": {"this_property": ["The learned potential PET-OMat, first guess at the structure, which DFT may not use (5 atoms): 10 s on 4 vCPUs (AMD EPYC).", "The learned potential PET-OMat, screening and relaxations of candidate slabs, 3 runs (at most 128 atoms): from 37 s (1 face) to 4.2 min (14 faces) on 16 vCPUs (AMD EPYC), summing to 5.4 min.", "r²SCAN+rVV10 relaxation in a fixed cell, 6 runs (cell with vacuum): from 19 s (20 atoms, 9 k-points, 5 steps) to 57 s (35 atoms, 9 k-points, 7 steps) on 16 vCPUs (AMD EPYC), summing to 2.9 min.", "r²SCAN+rVV10 single point, 5 runs (cell with vacuum): from 13 s (20 atoms, 16 k-points) to 26 s (35 atoms, 16 k-points) on 16 vCPUs (AMD EPYC), summing to 90 s.", "r²SCAN+rVV10 single point, 7 runs: from 10 s (5 atoms, 96 k-points) to 32 s (20 atoms, 20 k-points, cell with vacuum) on 4 vCPUs (AMD EPYC), summing to 2.2 min.", "r²SCAN+rVV10 single point with band energies, 3 runs (cell with vacuum): from 37 s (20 atoms, 20 k-points, bands at 33 k-points) to 75 s (35 atoms, 16 k-points, bands at 18 k-points) on 16 vCPUs (AMD EPYC), summing to 2.7 min.", "r²SCAN+rVV10 single point with band energies, 2 runs (5 atoms, bands at 1 k-point): 8 s (48 k-points) and 11 s (135 k-points) on 4 vCPUs (AMD EPYC).", "HSE06 single point with band energies (5 atoms, 135 k-points, bands at 6 k-points): 23 s on 16 vCPUs (AMD EPYC).", "HSE06 single point, 3 runs (9 k-points, cell with vacuum): from 24 s (15 atoms) to 85 s (25 atoms) on 16 vCPUs (AMD EPYC), summing to 2.5 min.", "Together these used 4.3 vCPU-hours.", "These runs were for 3 cuts of its faces together."]}}